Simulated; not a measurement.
{"formula": "CuHgSeBr", "space_group": "Pmma", "property": "Bader charges", "method": {"name": "r²SCAN+rVV10, with Bader's analysis of the density", "program": "our DFT code", "known_error": "In our tests on over 100 crystals, our DFT code's and VASP's mean charges of an element differed by 0.01 e in the median, and by about 0.3 e at most, in perchlorates, where our DFT code's match a calculation with all the electrons."}, "notes": ["Sites are numbered by element in the order of the structure's list, and are given only where an element's atoms differ by 0.05 e or more.", "A Bader charge is not an oxidation state: in a salt it's usually smaller, and in an alloy it also counts how the atoms share the space.", "Our own script averages the atoms' charges, and gives any maximum of the density on a bond between two like atoms of a non-metal or metalloid to those atoms.", "The values leave out spin–orbit coupling.", "The remaining notes are on the crystal's structure and ground state.", "r²SCAN binds monovalent Cu in halides too weakly against divalent Cu and the metal, by 0.3 to 0.5 eV for each Cu atom in our tests against measurement. So it makes the real CuCl, CuBr and CuI unstable, and halides with less Cu too stable.", "r²SCAN+rVV10 puts Cu's and Ag's filled d levels too high, so such a compound's gap is typically 0.6 to 1.1 eV too narrow, and can close."], "values": {"mean_charges_e": {"Cu": 0.48, "Hg": 0.46, "Se": -0.38, "Br": -0.56}, "charges_of_unlike_sites_e": {"Br1": -0.59, "Br2": -0.53}, "mean_basin_volumes_Å3": {"Cu": 15.2, "Hg": 25.9, "Se": 27.9, "Br": 32.5}}, "structure": {"cell": {"a": 9.883, "b": 4.264, "c": 9.631}, "sites": [["Cu", "4i", 0.1109, 0, 0.279], ["Hg", "2b", 0, 0.5, 0], ["Hg", "2f", 0.25, 0.5, 0.7152], ["Se", "4j", -0.004, 0.5, 0.7399], ["Br", "2e", 0.25, 0, 0.0486], ["Br", "2e", 0.25, 0, 0.4878]], "relaxed_in": "r²SCAN+rVV10", "starting_structure": "a measured one from the Crystallography Open Database"}, "ground_state": {"method": "r²SCAN+rVV10", "program": "our DFT code", "energy_above_hull_meV_per_atom": 23, "magnetic_order": "none"}, "run_times": {"this_property": ["Our DFT code, r²SCAN+rVV10 single point with Bader charges (16 atoms, 108 k-points): 23 s on 16 vCPUs (AMD EPYC)."]}}